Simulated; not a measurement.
{"formula": "CaRh6SiAs3", "space_group": "P-6m2", "property": "relaxed structure and formation energy", "method": {"name": "r²SCAN", "program": "dft", "known_error": "On compounds other than oxides and halides in our tests, it missed measured formation enthalpies by 0.06 eV per atom and volumes by 1.6% on average. Its competing phases and elements may have used any of our builds. Put on one zero, their energies agreed within 0.13 meV per atom in nine of ten, but about one magnetic run in fifty ended in another state."}, "notes": ["A learned potential took the relaxation's first steps, and DFT finished it. No distortion of lower symmetry was looked for, except any that an order of spins or orbitals brings, so the crystal may be unstable against one.", "The hull is built from a list of measured and predicted phases of these elements, in the same method. Most of those were relaxed by a learned potential and then loosely by DFT, which in a few left the potential's cell as it was.", "In our tests the cohesive energies of 22 transition metals missed by 0.4 eV per atom on average, and a compound carries its elements' errors in proportion.", "The states at the Fermi level are averaged over about 0.1 eV.", "A label such as Rh1 counts that element's sites, in the structure's order.", "Our list of phases has no other structure of this formula, so none was compared."], "values": {"formation_energy_eV_per_atom": -0.822, "energy_above_hull_meV_per_atom": 0, "cohesive_energy_eV_per_atom": 5.19, "band_gap_eV": 0.0, "states_at_fermi_level_per_eV_per_atom": 0.43, "unenhanced_sommerfeld_coefficient_mJ_per_K2_per_mol_of_atoms": 1.02, "density_g_per_cm3": 9.06, "volume_Å3_per_atom": 15.17, "magnetic_order": "none", "dimensions_of_bonding": 3, "is_polar": false, "nearest_neighbours_Å": {"Rh–As": 2.44, "Rh–Si": 2.47, "Ca–As": 3.0}, "neighbours": {"Ca": "6 As at 3.00 Å and 6 Rh at 3.15 Å [CaAs₆ trigonal prism]", "Rh1": "1 Si at 2.48 Å, 4 As at 2.55 Å and 6 Rh (4 at 2.87 and 2 at 2.88 Å)", "Rh2": "2 As at 2.44 Å, 2 Si at 2.47 Å, 6 Rh (2 at 2.79 and 4 at 2.87 Å) and 2 Ca at 3.15 Å", "Si": "9 Rh (6 at 2.47 and 3 at 2.48 Å) [tricapped trigonal prism]", "As": "6 Rh (2 at 2.44 and 4 at 2.55 Å) and 2 Ca at 3.00 Å"}, "shortest_distances_of_other_pairs_Å": {"Ca–Ca": 3.75, "Si–Si": 3.75}, "lowest_mixture_of_other_formulas": [{"formula": "Ca5Rh19As12", "space_group": "P-62m", "share_of_atoms": 0.468, "formation_energy_eV_per_atom": -0.804, "structure_is_by_analogy": true}, {"formula": "CaRh6As4", "space_group": "P-6m2", "share_of_atoms": 0.286, "formation_energy_eV_per_atom": -0.712, "structure_is_from": "the Materials Project"}, {"formula": "Rh3Si2", "space_group": "P-3m1", "share_of_atoms": 0.227, "formation_energy_eV_per_atom": -0.858, "structure_is_from": "the Materials Project"}, {"formula": "RhAs2", "space_group": "P2_1/c", "share_of_atoms": 0.019, "formation_energy_eV_per_atom": -0.568, "structure_is_from": "the Materials Project"}], "energy_above_that_mixture_meV_per_atom": -37}, "structure": {"cell": {"a": 7.172, "c": 3.746}, "sites": [["Ca", "1a", 0, 0, 0], ["Rh", "3j", 0.5329, 0.4671, 0], ["Rh", "3k", 0.2034, 0.7966, 0.5], ["Si", "1c", "1/3", "2/3", 0], ["As", "3k", 0.8114, 0.1886, 0.5]], "relaxed_in": "r²SCAN", "before_relaxation": {"source": "a calculated one from the Open Quantum Materials Database", "space_group": "P-6m2", "cell": {"a": 7.235, "c": 3.781}, "sites": [["Ca", "1a", 0, 0, 0], ["Rh", "3j", 0.5331, 0.4669, 0], ["Rh", "3k", 0.2031, 0.7969, 0.5], ["Si", "1c", "1/3", "2/3", 0], ["As", "3k", 0.8107, 0.1893, 0.5]]}}, "notes_on_the_results": {"notes": ["Through its 6 As, Ca shares faces with 2 Ca, edges with 12 Rh, and corners with 12 Rh. Through its 4 As, Rh1 shares edges with 2 Ca and 4 Rh, and corners with 4 Ca and 12 Rh (Rh–As–Rh 70 to 135°). Through its 2 As, Rh2 shares edges with 2 Ca, and corners with 10 Rh (Rh–As–Rh 70 to 132°). That count leaves out Si.", "The formation energy is relative to fcc Ca, fcc Rh, diamond Si and black As (not its usual form).", "The relaxed crystal is itself among the listed phases, one from OQMD.", "No lower state came from starting with parallel spins."]}, "run_times": {"relaxation_and_ground_state": ["The learned potential PET-MAD, first guess at the structure, which DFT may not use (11 atoms): 16 s on 4 vCPUs (AMD EPYC).", "r²SCAN single point, 5 runs (11 atoms): from 8 s (250 k-points, light settings) to 40 s (637 k-points) on 4 vCPUs, summing to 1.7 min.", "r²SCAN relaxation (11 atoms, 270 k-points, 5 steps): 11 s on 16 vCPUs (Intel Xeon).", "r²SCAN single point with band energies (11 atoms, 396 k-points, bands at 132 k-points): 35 s on 4 vCPUs (AMD EPYC 9R45).", "Together these used 13 vCPU-minutes."]}}